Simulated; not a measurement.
{"formula": "SrB2S4", "space_group": "R-3", "property": "elastic stiffness", "method": {"name": "r²SCAN, from the stresses under strains of about 1% with the atoms relaxed, at 0 K", "program": "dft", "known_error": "In our tests of r²SCAN on semiconductors and insulators without moments, the bulk modulus was typically 6% from the measured one (167 crystals), and the shear modulus 4%, mostly too high (57)."}, "notes": ["The constants are the independent ones, in Voigt's notation, with x along a and y in the plane of a and b.", "The first three moduli are a polycrystal's, as Hill's means of Reuss's and Voigt's bounds, and they give the sound speeds and the Debye temperature. The hydrostatic bulk modulus is a single crystal's, in the limit of zero pressure. The minimum conductivity is Cahill's estimate of what vibrations alone would carry in the same solid fully disordered, at high temperature, and isn't the crystal's.", "An elastically stable crystal can still have unstable vibrations.", "The remaining notes are on the crystal's structure and ground state.", "A real form can lie above another if it is made at high pressure or temperature. DFT can also misrank two forms, as r²SCAN puts rutile above anatase, and hcp Co above bcc.", "The gap in r²SCAN is typically 20 to 30% too narrow, by our tests."], "caution": "Some of these results are doubtful; see the notes after them.", "structure": {"cell": {"a": 8.687, "c": 21.778}, "sites": [["Sr", "3a", 0, 0, 0], ["Sr", "6c", 0, 0, 0.1937], ["B", "18f", 0.0333, 0.2159, 0.5816], ["S", "18f", 0.0353, 0.2305, 0.4146], ["S", "18f", 0.0437, 0.28, 0.9072]], "relaxed_in": "r²SCAN", "starting_structure": "a measured one from the Crystallography Open Database"}, "values": {"bulk_modulus_GPa": 29.0, "shear_modulus_GPa": 10.7, "young_modulus_GPa": 28.7, "poisson_ratio": 0.34, "elastically_stable": true, "elastic_constants_GPa": {"C11": 78.4, "C12": 37.1, "C13": 11.7, "C33": 28.6, "C44": 4.2, "C14": -2.2, "C15": 1.0}, "density_g_per_cm3": 2.49, "hydrostatic_bulk_modulus_GPa": 24.0, "bulk_modulus_bounds_GPa": [24.0, 34.0], "shear_modulus_bounds_GPa": [7.3, 14.1], "universal_anisotropy_index": 5.0, "bulk_over_shear_modulus": 2.7, "young_moduli_along_x_y_z_GPa": [56.5, 56.5, 26.2], "linear_compressibilities_along_x_y_z_per_TPa": [5.58, 5.58, 30.4], "longitudinal_sound_speed_km_per_s": 4.17, "transverse_sound_speed_km_per_s": 2.08, "mean_sound_speed_km_per_s": 2.33, "debye_temperature_K": 245, "minimum_lattice_thermal_conductivity_W_per_m_K": 0.58}, "ground_state": {"method": "r²SCAN", "program": "dft", "energy_above_hull_meV_per_atom": 13, "magnetic_order": "none"}, "notes_on_the_results": {"notes": ["The crystal is so anisotropic that its polycrystal's moduli are only a rough guide.", "The remaining notes are on the crystal's structure and ground state.", "The crystal lies 13 meV per atom above another structure of this formula, a measured one (COD 4027828) in space group P2_1/c."]}, "run_times": {"this_property": ["r²SCAN relaxation in a fixed cell for the elastic constants, 5 runs (21 atoms, 50 k-points): from 12 s (5 steps) to 30 s (6 steps) on 16 vCPUs (AMD EPYC), summing to 2.0 min."]}}